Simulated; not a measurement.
{"formula": "AgPbSbS3", "space_group": "P2_1/c", "property": "band gap", "method": {"name": "HSE06, without phonons or spin–orbit coupling, but for the values that name the coupling", "program": "dft", "known_error": "In our tests on 56 compounds of Tl, Pb or Bi, HSE06 without spin–orbit coupling missed the measured gap by 0.5 eV on average, and was usually too wide."}, "notes": ["HSE06's band edges were sought on its k-mesh, at points where the ground state's bands lie at or near their edges, and where its own levels pointed to a narrower gap. So a place that symmetry doesn't fix is usually taken from those bands, and is only rough.", "The change that spin–orbit coupling makes to the gap is from HSE06 made self-consistent with it.", "HSE06's band edges weren't searched for again with the coupling, so its gap with that may really be narrower.", "In our tests on 16 gaps under 4 eV, HSE06 with the coupling was 0.2 eV narrower than measured on average, and it can be 1 eV narrower in an ionic crystal.", "Coordinates of k are in the reciprocal axes of the conventional cell."], "caution": "The crystal's structure or ground state is in some doubt; see the notes after the results.", "values": {"band_gap_eV": 1.3, "gap_type": "indirect", "valence_top_at": "near k = (0.46, 0, 0.14)", "conduction_bottom_at": "near k = (0.5, 0.38, 0)", "least_direct_gap_eV": 1.43, "least_direct_gap_at": "near k = (0.46, 0, 0.14)", "band_gap_with_spin_orbit_eV": 1.06, "least_direct_gap_with_spin_orbit_eV": 1.13}, "measured": ["Measured: band gap 1.5 eV (freieslebenite)."], "structure": {"cell": {"a": 5.806, "b": 12.06, "c": 8.325, "beta": 92.16}, "sites": [["Ag", "4e", 0.2322, 0.078, 0.1308], ["Pb", "4e", 0.2609, 0.0817, 0.6483], ["Sb", "4e", 0.2639, 0.7477, 0.1089], ["S", "4e", 0.2294, 0.5934, 0.9049], ["S", "4e", 0.2443, 0.5879, 0.4337], ["S", "4e", 0.3022, 0.2186, 0.3631]], "relaxed_in": "r²SCAN", "starting_structure": "a calculated one from the Materials Project"}, "ground_state": {"method": "r²SCAN", "program": "dft", "energy_above_hull_meV_per_atom": 48, "band_gap_eV": 0.93, "band_gap_with_spin_orbit_eV": 0.7, "magnetic_order": "none"}, "notes_on_the_results": {"notes": ["At their nearest, the two edges' k-points lie 0.23 Å⁻¹ apart.", "The remaining notes are on the crystal's structure and ground state.", "Another structure of this formula, a measured one (COD 9011427) in space group P2_1/c too but with its atoms arranged differently, lies 41 meV per atom below the crystal.", "The ground state's band edges weren't searched for again with spin–orbit coupling, so its gap with that may be too wide."]}, "run_times": {"this_property": ["HSE06 single point with band energies (24 atoms, 24 k-points, bands at 5 k-points): 27 s on 32 vCPUs (AMD EPYC).", "HSE06 single point with band energies (24 atoms, 8 k-points, bands at 3 k-points): 26 s on 16 vCPUs (AMD EPYC).", "HSE06 single point (24 atoms, 24 k-points): 21 s on 32 vCPUs (AMD EPYC).", "HSE06+SOC single point with band energies (24 atoms, 8 k-points, bands at 3 k-points): 2.1 min on 32 vCPUs (AMD EPYC).", "Together these used 99 vCPU-minutes."]}}